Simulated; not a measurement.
{"formula": "Rb4CeY3Te8", "space_group": "R-3m", "property": "Bader charges", "method": {"name": "r²SCAN+rVV10, with Bader's analysis of the density", "program": "our DFT code", "known_error": "In our tests on over 100 crystals, our DFT code's and VASP's mean charges of an element differed by 0.01 e in the median, and by about 0.3 e at most, in perchlorates, where our DFT code's match a calculation with all the electrons."}, "notes": ["A Bader charge is not an oxidation state: in a salt it's usually smaller, and in an alloy it also counts how the atoms share the space.", "Our own script averages the atoms' charges, and gives any maximum of the density on a bond between two like atoms of a non-metal or metalloid to those atoms.", "The values leave out spin–orbit coupling.", "The remaining notes are on the crystal's structure and ground state.", "r²SCAN leaves the 4f electron of trivalent Ce at the Fermi level, which can make an insulator a metal. A partly filled 4f shell has several states in r²SCAN, and a calculation can end in one that is up to 0.1 eV per atom above the lowest.", "r²SCAN+rVV10 can choose the wrong magnetic order, or give one to a crystal that really has none."], "caution": "The crystal's structure or ground state is in some doubt; see the notes after the results.", "structure": {"cell": {"a": 9.07, "c": 25.296}, "sites": [["Rb", "3a", 0, 0, 0], ["Rb", "9e", 0.5, 0, 0], ["Ce", "3b", 0, 0, 0.5], ["Y", "9d", 0.5, 0, 0.5], ["Te", "6c", 0, 0, 0.2337], ["Te", "18h", 0.1627, 0.8373, 0.0986]], "relaxed_in": "r²SCAN+rVV10", "starting_structure": "a calculated one from the Alexandria database"}, "values": {"mean_charges_e": {"Rb": 0.78, "Ce": 1.71, "Y": 1.89, "Te": -1.31}, "mean_basin_volumes_Å3": {"Rb": 29.8, "Ce": 22.7, "Y": 16.8, "Te": 51.1}}, "ground_state": {"method": "r²SCAN+rVV10", "program": "our DFT code", "energy_above_hull_meV_per_atom": 3, "magnetic_order": "ferromagnetic", "kind_of_order_is_decided_in_this_method": false}, "notes_on_the_results": {"notes": ["The remaining notes are on the crystal's structure and ground state.", "The magnetic order is undecided, since the lowest states are too close to rank with confidence. The spins lie 9.1 Å or more apart and hardly couple, so they would be paramagnetic at all but the lowest temperatures.", "Beside the open 4f shell of trivalent Ce, the gap in r²SCAN+rVV10 usually opens at the 4f levels, and one of this size was typically a third of HSE06's in our tests."]}, "run_times": {"this_property": ["Our DFT code, r²SCAN+rVV10 single point with Bader charges (16 atoms, 4×4×4 k-mesh, spin-polarised): 37 s on 16 vCPUs (AMD EPYC)."]}}